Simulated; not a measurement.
{"formula": "AmPd2", "space_group": "Fd-3m", "property": "relaxed structure and formation energy", "method": {"name": "r²SCAN", "program": "dft", "known_error": "On compounds of Pa to Cm in our tests, with or without rVV10, it missed over 50 measured formation enthalpies by 0.07 to 0.08 eV per atom and 147 volumes by 2.2% on average."}, "notes": ["One compound that might be among its lowest competing phases, Am₁₀Pd₂₁ (structure by analogy, space group C2/m, with 62 atoms in its primitive cell), went uncalculated, so the energy above the hull may be too low.", "DFT took every step of the relaxation. No distortion of lower symmetry was looked for, except any that an order of spins or orbitals brings, so the crystal may be unstable against one.", "The values with spin–orbit coupling rest on a further run, with no atom moved and the spins started along c. All the others leave it out. With Pa to Cm we haven't tested the coupling's effect on the formation energy against measurement, and it can differ much between functionals and between programs.", "The hull is built from a list of measured and predicted phases of these elements, in the same method. Most of those were relaxed by a learned potential and then loosely by DFT, which in a few left the potential's cell as it was.", "In our tests the cohesive energies of 22 transition metals missed by 0.4 eV per atom on average, and a compound carries its elements' errors in proportion.", "In our tests the cohesive energies of Th to Cm missed by up to 1 eV per atom.", "The density takes Am's mass number as 243.", "The states at the Fermi level are averaged over about 0.1 eV.", "Our list of phases has no other structure of this formula, so none was compared.", "Nearly all the compounds of Am from which the hull is built are copies of like elements' compounds, so a missing competing phase is likelier than usual.", "A partly filled 5f shell has several states in r²SCAN, and a calculation can end in one that is up to 0.1 eV per atom above the lowest, with another gap and another ranking of the magnetic orders. In our tests, r²SCAN's volumes for metals with moments on americium ran from 4 to 15% too large. In our tests against measurement, r²SCAN bound trivalent americium too weakly, by about 0.8 eV for each Am atom, and tetravalent by 0.4. So it can make americium divalent where it really isn't.", "The moments on americium are the spins alone, without the orbital moment. In trivalent americium, the usual kind, the orbital moment cancels the spin, so americium may really have no moment.", "Americium has no stable isotope, so this crystal is radioactive.", "DFT can miss strong correlation in the 5f bands of americium, so the real states at the Fermi level may be quite different.", "r²SCAN can give a metal moments that are too large, or that the real one lacks, and can choose the wrong order."], "caution": "Some of these results are doubtful; see the notes after them.", "values": {"formation_energy_eV_per_atom": -0.713, "energy_above_hull_meV_per_atom": 0, "cohesive_energy_eV_per_atom": 4.21, "band_gap_eV": 0.0, "states_at_fermi_level_per_eV_per_atom": 0.72, "unenhanced_sommerfeld_coefficient_mJ_per_K2_per_mol_of_atoms": 1.7, "density_g_per_cm3": 13.09, "volume_Å3_per_atom": 19.27, "magnetic_order": "ferromagnetic", "kind_of_order_is_decided_in_this_method": true, "net_moment_μB_per_formula_unit": 7.03, "formation_energy_with_spin_orbit_eV_per_atom": -0.723, "band_gap_with_spin_orbit_eV": 0.0, "states_at_fermi_level_with_spin_orbit_per_eV_per_atom": 1.48, "dimensions_of_bonding": 3, "is_polar": false, "nearest_neighbours_Å": {"Pd–Pd": 2.73, "Am–Pd": 3.21}, "neighbours": {"Am": "12 Pd at 3.21 Å and 4 Am at 3.35 Å", "Pd": "6 Pd at 2.73 Å and 6 Am at 3.21 Å [icosahedron]"}, "lowest_mixture_of_other_formulas": [{"formula": "Am2Pd3", "space_group": "Cmce", "share_of_atoms": 0.556, "formation_energy_eV_per_atom": -0.664, "structure_is_by_analogy": true}, {"formula": "AmPd3", "space_group": "Pm-3m", "share_of_atoms": 0.444, "formation_energy_eV_per_atom": -0.593, "structure_is_by_analogy": true}], "energy_above_that_mixture_meV_per_atom": -80}, "structure": {"origin_choice": 2, "cell": {"a": 7.734}, "sites": [["Am", "8a", 0.125, 0.125, 0.125], ["Pd", "16d", 0.5, 0.5, 0.5]], "relaxed_in": "r²SCAN", "before_relaxation": {"source": "a guess, made by putting other elements into another crystal's structure, with its cell estimated from like compounds, by learned potentials and a fit to DFT's volumes", "space_group": "Fd-3m", "origin_choice": 2, "cell": {"a": 7.751}, "sites": [["Am", "8a", 0.125, 0.125, 0.125], ["Pd", "16d", 0.5, 0.5, 0.5]]}}, "notes_on_the_results": {"notes": ["The formation energy is relative to distorted double hcp Am (antiferromagnetic in r²SCAN, unlike the real metal) and fcc Pd (ferromagnetic in r²SCAN, unlike the real metal; the moments lower that metal by about 10 meV per Pd atom).", "The relaxed crystal is itself among the listed phases, one built by analogy with a form of PuPt₂.", "Spin–orbit coupling's change in the states at the Fermi level is so large that it may come from a sharp peak in the density of states, and is then unreliable."]}, "run_times": {"relaxation_and_ground_state": ["r²SCAN single point, 6 runs (6 atoms, spin-polarised): from 12 s (5×5×5 k-mesh) to 50 s (9×9×9 k-mesh) on 4 vCPUs (Intel Xeon), summing to 2.4 min.", "r²SCAN single point, 5 runs (spin-polarised): from 23 s (12 atoms, 256 k-points, light settings) to 2.2 min (24 atoms, 108 k-points, light settings) on 16 vCPUs (Intel Xeon), summing to 4.2 min.", "r²SCAN relaxation (6 atoms, 7×7×7 k-mesh, spin-polarised, 4 steps): 51 s on 4 vCPUs (Intel Xeon).", "r²SCAN single point with band energies (6 atoms, 9×9×9 k-mesh, bands at 72 k-points, spin-polarised): 36 s on 4 vCPUs (Intel Xeon).", "r²SCAN single point with density of states (6 atoms, 6×6×6 k-mesh, 12×12×12 k-mesh for the density of states, spin-polarised): 33 s on 4 vCPUs (Intel Xeon).", "r²SCAN+SOC single point with density of states (6 atoms, 6×6×6 k-mesh, 12×12×12 k-mesh for the density of states): 2.3 min on 16 vCPUs (Intel Xeon).", "Together these used 2.0 vCPU-hours."]}}